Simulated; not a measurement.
{"formula": "Ag2CdSiTeSe3", "space_group": "Cm", "property": "point defect", "of": {"defect": "Sr on Ag's site"}, "method": {"name": "HSE06 supercell at one k-point, with the atoms held where r²SCAN+rVV10 left them after a search in PBEsol, and corrected for its size", "program": "VASP 6.6.1, with our DFT code for the band gap and the permittivities, and pydefect 0.10.1 for the correction"}, "notes": ["Charges from +1 to −1 were calculated, in a supercell of 48 atoms whose images lie 11.1 Å apart. There, at one mean-value k-point, away from Γ, VASP relaxed eleven defect structures with PBEsol, and then, with r²SCAN+rVV10, the best at each charge that the defect held. A relaxation stops, often at its first step in the second functional, once it is predicted to gain under 4 meV more in the first or 8 meV in the second, and that gain is counted. One that runs out of steps may have up to 50 meV left. The size correction (after Kumagai and Oba) uses a static permittivity of 9.7 to 11.2 by axis.", "Only the nearest neighbours are listed, so longer bonds may be left out.", "A shallow level's depth isn't the hybrid's own, since the model takes its mass and permittivity from the study in r²SCAN.", "The remaining notes are on the crystal's structure and ground state.", "r²SCAN+rVV10 puts Cu's and Ag's filled d levels too high, so such a compound's gap is typically 0.6 to 1.1 eV too narrow, and can close."], "values": {"host_band_gap_eV": 1.21, "stable_charges": [1, 0], "transition_levels": [{"charges": "+1/0", "above_valence_band_eV": 1.19, "below_conduction_band_eV": 0.02, "kind": "shallow donor"}]}, "structure": {"cell": {"a": 8.453, "b": 8.272, "c": 7.328, "beta": 124.04}, "sites": [["Ag", "4b", 0, 0.2284, 0], ["Cd", "2a", 0.4725, 0, 0.4823], ["Si", "2a", 0.965, 0, 0.4795], ["Te", "2a", 0.3234, 0, 0.7419], ["Se", "2a", 0.8543, 0, 0.7006], ["Se", "4b", 0.3675, 0.2787, 0.2518]], "relaxed_in": "r²SCAN+rVV10", "starting_structure": "a calculated one from the Open Quantum Materials Database"}, "ground_state": {"method": "r²SCAN+rVV10", "program": "our DFT code", "energy_above_hull_meV_per_atom": 62, "magnetic_order": "none"}, "notes_on_the_results": {"notes": ["VASP then ran HSE06 on two of the defect's structures and on the perfect cell, with the atoms held. Those are the states that were stable in r²SCAN or might become so, and the hybrid hasn't tested any other charge. The valence-band top is the perfect cell's highest level, moved by r²SCAN's step from its k-point to the true top, and the gap of 1.2 eV is HSE06's by our DFT code. These values leave out spin–orbit coupling, which hardly changes the ground state's gap.", "As the Fermi level rises through the gap, the defect's charge goes from +1 to 0. (+1/0) is shallow: no deeper state of its electron was found, and a hydrogen-like model with a calculated band mass of 0.13 free-electron masses binds it by roughly 0.016 eV. No negative state was found to be stable in the gap.", "Counting from the valence-band top, the study from r²SCAN+rVV10's energies, in the same gap, has (+1/0) shallow, about 0.016 eV from the conduction-band bottom by a hydrogen-like model.", "At a charge of +1, it has 3 Se at 2.90 to 2.93 Å, 1 Te at 3.13 Å and 1 Ag at 3.36 Å, where Ag had 3 Se at 2.61 to 2.64 Å and 1 Te at 2.77 Å, and lies 0.4 Å off the site.", "At a charge of −1 at least one starting structure didn't settle, or rearranged the whole cell, and is left out. At a charge of −1 the extra electrons spread widely from each of the search's usual starting structures that settled in PBEsol, whose conduction band lies too low. So four distorted starting structures were relaxed again at a k-point where that band lies 0.34 eV higher. The lowest structure that kept those electrons localised was relaxed in r²SCAN+rVV10 at the usual k-point, and kept them there too."], "on_the_method": {"known_error": "Twenty donors' levels were 0.13 eV from measured ones on average, but the eight deeper than 0.1 eV were 0.3 off and the worst 1.2."}}, "run_times": {"this_property": ["Our DFT code, r²SCAN single point, 2 runs (8 atoms): 11 s (45 k-points) and 22 s (180 k-points) on 4 vCPUs (AMD EPYC).", "Our DFT code, r²SCAN single point with band energies (8 atoms, 120 k-points, bands at 195 k-points): 22 s on 16 vCPUs (AMD EPYC).", "Our DFT code, r²SCAN single point with band energies, 2 runs (8 atoms, 120 k-points, bands at 15 k-points): 28 to 32 s each on 4 vCPUs (Intel Xeon).", "Our DFT code, HSE06 single point with band energies (8 atoms, 75 k-points, bands at 1 k-point): 80 s on 16 vCPUs (AMD EPYC).", "Our DFT code, r²SCAN single point with band energies (8 atoms, 100 k-points, bands at 4 k-points): 17 s on 4 vCPUs (AMD EPYC).", "Our DFT code, r²SCAN DFPT Γ-point phonons, permittivity and Born charges with their ground state (8 atoms, 180 k-points, further k-points of its own for the field's response): 2.6 min on 16 vCPUs (AMD EPYC).", "pydefect, finite-size charge corrections, 14 runs: 2 to 3 s each on 4 vCPUs (AMD EPYC), summing to 38 s.", "Its runs, timed or not, include those on the perfect crystal, and the semilocal search for the defect's structures."]}}